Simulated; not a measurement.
{"formula": "Na4Sn2Si3O12", "space_group": "R-3c", "property": "lattice thermal conductivity", "of": {"temperature_K": 600}, "method": {"name": "the phonons' Boltzmann equation with three-phonon, four-phonon and isotope scattering, and wave-like tunnelling between branches, on forces from r²SCAN", "program": "The DFT code, phono3py 4.13 and FourPhonon 1.3, with our own scripts for the force constants", "known_error": "In our tests near 300 K, some in PBEsol, crystals that were too anharmonic for this method or had imaginary modes came out at 0.3 to 4 times the measured value."}, "notes": ["The crystal is taken as perfectly ordered, and any mixing of its elements on one kind of site, as in a solid solution, would usually lower the conductivity, and greatly if their masses differ widely.", "An element's sites are numbered in the order in which the structure lists them.", "Wavevectors q are in the reciprocal axes of the conventional cell.", "The values leave out spin–orbit coupling.", "The remaining notes are on the crystal's structure and ground state.", "The gap in r²SCAN is typically 20 to 30% too narrow, by our tests."], "caution": "Some of these results are doubtful; see the notes after them.", "values": {"conductivity_W_per_m_K": null}, "structure": {"cell": {"a": 9.07, "c": 21.816}, "sites": [["Na", "6b", 0, 0, 0], ["Na", "18e", 0.3686, 0, 0.25], ["Sn", "12c", 0, 0, 0.1456], ["Si", "18e", 0.7054, 0, 0.25], ["O", "36f", 0.0203, 0.1839, 0.4157], ["O", "36f", 0.024, 0.2066, 0.689]], "relaxed_in": "r²SCAN", "starting_structure": "a calculated one from the Materials Project"}, "ground_state": {"method": "r²SCAN", "program": "dft", "energy_above_hull_meV_per_atom": 5, "magnetic_order": "none"}, "notes_on_the_results": {"notes": ["The conductivity isn't settled, since at 600 K the calculated widths of its phonons are on average 20.8% of their frequencies, counting none as over 100%, and we trust this perturbation theory only up to 8%. Without four-phonon scattering, whose calculated rates are unsure once they are so high, the mean width would be 11.7%. The fitted force constants give no imaginary phonon.", "The solution itself came to 1.04 W/(m K), as a mean over directions. That and the figures below may be far off, and count as no values. In our tests, crystals that were too anharmonic mostly came out at 0.4 to 0.9 times their measured conductivities, but CuI at 4 times. The force constants were fitted to the forces in 34 randomly displaced supercells, with Born charges found by perturbation theory with r²SCAN.", "By direction, the solution came to 1.11 W/(m K) in the plane of a and b, and 0.90 along c.", "The heat capacity is 3.01 MJ/(m³ K). In displacements as large as classical thermal motion's, the cubic forces are 20% of the harmonic ones. The strongest bonds set that figure, which says little of a loosely held atom. Over all the modes, most of which carry little heat, the phonons' widths are on average 20.8% of their frequencies, and would be 11.7% without four-phonon scattering. Four-phonon collisions make 37% of the scattering of those that carry the heat.", "Half of the heat is carried by phonons below 70 cm⁻¹, and nine tenths below 588, in a spectrum that reaches 1119 and whose widest gap runs from 623 to 888. Half is carried by free paths of over 0.86 nm, in modes that hold 0.53% of the heat capacity. Half is carried by phonons that are faster than 3.0 km/s, and half by those that live longer than 0.34 ps. These medians follow whichever modes still carry the heat, so more scattering can raise them.", "By frequency, in steps of 200 cm⁻¹ from zero, the shares of the heat are 75, 9, 7, 1, 3 and 5%. By branch, counted from the lowest at each wavevector, the first 6 carry 15, 29, 4, 2, 1 and 4%, and the other 120 together 45%.", "These are the 8 modes with the largest shares of the heat on this mesh of 225 wavevectors, each with its number of equivalent wavevectors, its frequency, speed and lifetime, and their joint share: branch 2 at q = (1/5, 0, 0), ×6, 37 cm⁻¹, 4.3 km/s, 3.7 ps, 13.0%; branch 1 at q = (1/5, 0, 0), ×6, 34 cm⁻¹, 3.8 km/s, 2.5 ps, 6.9%; branch 2 at q = (1/5, 0, 1/3), ×6, 44 cm⁻¹, 4.3 km/s, 2.1 ps, 6.0%; branch 2 at q = (0, 1/5, 1/3), ×6, 41 cm⁻¹, 3.9 km/s, 2.3 ps, 5.4%; branch 1 at q = (0, 1/5, 1/3), ×6, 37 cm⁻¹, 3.5 km/s, 1.7 ps, 3.2%; branch 6 at q = (1/5, 0, 1/3), ×6, 70 cm⁻¹, 5.1 km/s, 0.62 ps, 2.4%; branch 2 at q = (0, 0, 1/3), ×2, 21 cm⁻¹, 4.1 km/s, 0.98 ps, 2.0%; branch 1 at q = (0, 0, 1/3), ×2, 21 cm⁻¹, 4.1 km/s, 0.98 ps, 2.0%. The modes nearest Γ also stand for the longer waves that the mesh misses, so their shares, and those of the lowest frequencies, depend on the mesh. The four-phonon rates are sampled at random, so the lifetime and share of a mode that is scattered mostly that way can be far off.", "It would be 21% higher without four-phonon scattering, the same with one isotope of each element, and 1% higher by relaxation times. Tunnelling between modes gives 79% of it, or 0.82 W/(m K), which is left out of the shares of the heat above. Our own correction for the longest sound waves, which phono3py's mesh samples poorly, gives 4% of the conductivity. In grains of 100 nm, whose walls scatter every phonon, it is 1.03 W/(m K), or 99% as much. That includes 0.82 W/(m K) of tunnelling, which was calculated again with the walls' scattering added to the modes' widths. Of the heat in those grains, tunnelling aside, half is carried below 72 cm⁻¹ and nine tenths below 595, and the lowest three branches carry 45%. With tunnelling, the conductivity within such a grain is 1.09 W/(m K) along a, 1.09 along b and 0.90 along c. Tunnelling isn't calculated again for the mean values without four-phonon scattering and with one isotope of each element, but is held at 0.82 W/(m K).", "By the fitted force constants, the lowest optical mode at Γ is 28 cm⁻¹, moving the atoms mostly perpendicular to c, with 83% of its kinetic energy on O (46% on O1 and 37% on O2) and 16% on Na (16% on Na2); and the lowest mode of the waves that double the cell, at q = (0, 1/2, 1), is 51 cm⁻¹, with 53% of its kinetic energy on Na (37% on Na2 and 16% on Na1), 35% on O (27% on O2) and 11% on Sn. Under 40 cm⁻¹ the fit can be off by tens of cm⁻¹, and can hide a weak instability. A mode can be low because its atoms are heavy, so these shares needn't show which atom is held most loosely.", "At 600 K its phonons are strongly damped. Heat then also shifts their frequencies, which is left out, and can change the value by a third or more.", "A separate calculation of its harmonic spectrum, by frozen waves, found no imaginary mode at its own wavevectors."]}, "run_times": {"this_property": ["Drawing of randomly displaced supercells: 4 s on 4 vCPUs (AMD EPYC).", "r²SCAN single point, 38 runs: from 7 s (126 atoms, 2 k-points) to 41 s (210 atoms, 4 k-points) on 16 vCPUs (AMD EPYC), summing to 15 min.", "r²SCAN DFPT permittivity and Born charges with their ground state (42 atoms, 3×3×3 k-mesh, further k-points of its own for the field's response): 22 s on 16 vCPUs (AMD EPYC).", "phono3py and FourPhonon, phonon Boltzmann transport with three-phonon scattering and randomly sampled four-phonon processes, after a fit of force constants to given forces (42 atoms, 225 three-phonon q-points): 6.8 min on 16 vCPUs (Intel Xeon).", "Together these used 5.9 vCPU-hours."]}}